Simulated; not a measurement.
{"formula": "TiMnIrGe", "space_group": "F-43m", "property": "electronic permittivity and Born charges", "method": {"name": "HSE06 perturbation theory, with the ions held, on the structure from r²SCAN", "program": "dft", "known_error": "In our tests of HSE06 on 19 crystals without moments, the electronic permittivity was typically 2% from the measured one, and at worst 35% too low."}, "notes": ["The indices and the reflectance, at normal incidence, hold well below the gap and above the vibrations, and the polarisability is by Clausius and Mossotti's relation.", "The structure's stability wasn't tested in HSE06.", "The values leave out spin–orbit coupling.", "The remaining notes are on the crystal's structure and ground state.", "In an intermetallic compound, boride, carbide or silicide of a transition metal, the gap in r²SCAN can be too wide as well as too narrow."], "caution": "Some of these results are doubtful; see the notes after them.", "structure": {"cell": {"a": 5.969}, "sites": [["Ti", "4a", 0, 0, 0], ["Mn", "4c", 0.25, 0.25, 0.25], ["Ir", "4d", 0.75, 0.75, 0.75], ["Ge", "4b", 0.5, 0.5, 0.5]], "relaxed_in": "r²SCAN", "starting_structure": "a calculated one from the Open Quantum Materials Database"}, "values": {"electronic_permittivity": 18.6, "refractive_index": 4.31, "principal_refractive_indices": [4.31, 4.31, 4.31], "birefringence": 0.0, "reflectance_below_the_gap": 0.389, "electronic_polarisability_Å3_per_formula_unit": 10.8, "electronic_permittivity_tensor": [[18.6, 0, 0], [0, 18.6, 0], [0, 0, 18.6]], "born_charges_e": [{"site": "Ti", "mean": 5.04}, {"site": "Mn", "mean": -3.82}, {"site": "Ir", "mean": -5.44}, {"site": "Ge", "mean": 4.21}]}, "ground_state": {"method": "r²SCAN", "program": "dft", "energy_above_hull_meV_per_atom": 134, "magnetic_order": "none"}, "notes_on_the_results": {"notes": ["Where the gap without exact exchange is narrow or closed, as it is here, HSE06's electronic permittivity can be far off."]}, "run_times": {"this_property": ["HSE06 single point (4 atoms, 5×5×5 k-mesh): 6 s on 16 vCPUs (Intel Xeon).", "HSE06 DFPT permittivity and Born charges with their ground state (4 atoms, 5×5×5 k-mesh, further k-points of its own for the field's response): 18 s on 16 vCPUs (Intel Xeon).", "Together these used 6.4 vCPU-minutes."]}}